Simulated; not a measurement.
{"material": "P6₃/mmc Ti₂AlC(0001) on Fm-3m YSe(100)", "family": "joints between two conductors", "design": {"substrate": "YSe", "film": "Ti2AlC", "fit": 1}, "method": "One abrupt interface between two stoichiometric slabs in vacuum, at 0 K, with the film strained to the substrate. Indices are on the axes of each space group's standard setting. Each crystal was relaxed beforehand in r²SCAN+rVV10 in VASP. The learned potential PET-MAD ranked its faces and endings, and with D3 chose the arrangement, and but for magnetic metals and some other magnets set the film's thinning and inner displacements and each slab's far face, which DFT holds as they are. r²SCAN+rVV10 in our DFT code (PAW, 480 eV, dipole correction) relaxed up to 6 Å on each side of the interface, and the same atoms of each slab alone, for up to three pairs of endings. The values are those of the pair with the highest work of separation less the cost of its two cuts, which is the potential's less what the bare slabs gain in DFT.", "check_against_measurements": {"summary": "The works were compared with published values for 30 pairs. The 6 pairs of solid elements, whose values rest on estimated surface energies, were 0.27 J/m² off (root mean square), but the 24 of a metal on a carbide, nitride or boride, mostly measured as liquid drops and then raised by 28% (the median by which the solid metals' calculated surface energies exceed their liquids' measured surface tensions), were 1.3 J/m² too high on average, and their differences hardly beat predicting none (1.15 against 1.26 J/m²). The work functions of 41 faces, nearly all of elements, were 0.31 eV off, and 0.11 eV too low on average. Works between other compounds, and the distance, are unchecked. About a fifth of the library was added after this comparison: most of its magnets, ordered alloys and semimetals, every crystal of over 24 atoms, and those with Pr, Nd or a noble gas.", "properties": {"work of separation": {"bar": "missed, with an error in a change of 1.18 J/m², against a bar of 0.45 and 1.44 for predicting no change", "least_change_taken_as_resolved": "1.45 J/m²"}, "contact potential": {"bar": "missed, with an error in a change of 0.41 eV, against a bar of 0.30 and 0.82 for predicting no change", "least_change_taken_as_resolved": "0.45 eV"}}}, "warnings": ["Nothing tests how far the two crystals would react in time, or whether this interface could be grown. Other faces, endings or oxygen contents can give very different values."], "substrate": {"formula": "YSe", "space_group": "Fm-3m", "lattice_lengths_A": [5.742, 5.742, 5.742], "face": "(100)", "cells_in_the_ending": 1, "outer_planes_before_relaxing": "YSe, YSe at 2.9 Å", "on_the_relaxed_bare_face": "each element's outermost atom lies at a depth of 0.0 Å for Se and 0.5 Å for Y", "bare_work_function_eV": 2.74}, "film": {"formula": "Ti2AlC", "space_group": "P6_3/mmc", "lattice_lengths_A": [3.052, 3.052, 13.682], "face": "(0001)", "cells_in_the_ending": 1, "outer_planes_before_relaxing": "Ti, C at 1.1 Å, Ti at 2.3 Å", "on_the_relaxed_bare_face": "each element's outermost atom lies at a depth of 0.0 Å for Ti, 1.1 Å for C and 4.5 Å for Al", "note": "The lattice lengths are the unstrained crystal's, and the bare levels the strained film's.", "bare_work_function_eV": 4.81}, "fit": "12 cells of Ti₂AlC(0001) on 6 of YSe(100), with [11-20] along [01-3], in 98.9 Å² and 156 atoms; the film is strained by +4.6% and −2.3% in the plane and −0.4% along its normal", "values": {"work_of_separation_J_per_m2": 2.17, "shortest_distance_across_A": 2.6, "contact_potential_eV": 2.06}, "standard_errors": {}, "definitions": {"work_of_separation_J_per_m2": "The energy to part the interface into two relaxed slabs, with the film still strained.", "shortest_distance_across_A": "The shortest distance between an atom of the substrate and one of the film.", "contact_potential_eV": "The film's work function less the substrate's, on the bare faces that join."}, "search": ["the learned potential PET-MAD, with D3's dispersion, relaxed 32 placings of 2 pairs of endings, and has a work of separation of 2.37 J/m² for this one", "YSe ends, before relaxing and in one cell of its face, in YSe, YSe at 2.9 Å", "Ti₂AlC ends, before relaxing and in one cell of its face, in Ti, C at 1.1 Å, Ti at 2.3 Å"], "other_endings": ["in the same DFT with Ti₂AlC ending in Al, Ti at 2.3 Å, which ranks 0.92 J/m² behind: contact potential +1.56 eV and work of separation 1.23 J/m², with a bare work function of 4.30 eV for Ti₂AlC and Al–Y nearest across (its joined cell's furthest atom, of Y, moved 0.76 Å)"], "bonding": "shortest distance across 2.60 Å (Ti–Se, the film's atom first); contacts within 1.17 times their covalent radii and 0.7 Å of both atoms' shortest: Ti–Se 13.1 per nm² at 2.60–3.01 Å, Ti–Y 10.1 per nm² at 3.07–3.54 Å", "structure": {"cell_A": [[4.06, 8.12, 0.0], [-8.12, 8.12, 0.0], [0.0, 0.0, 40.32]], "symbols": "Y Se Y Se Y Se Y Se Y Se Y Se Y Se Y Se Y Se Y Se Y Se Y Se Y Se Y Se Y Se Y Se Y Se Y Se Y Se Y Se Y Se Y Se Y Se Y Se Y Se Y Se Y Se Y Se Y Se Y Se Al Ti C Ti Al Ti C Ti Al Ti C Ti Al Ti C Ti Al Ti C Ti Al Ti C Ti Al Ti C Ti Al Ti C Ti Al Ti C Ti Al Ti C Ti Al Ti C Ti Al Ti C Ti Al Ti C Ti Al Ti C Ti Al Ti C Ti Al Ti C Ti Al Ti C Ti Al Ti C Ti Al Ti C Ti Al Ti C Ti Al Ti C Ti Al Ti C Ti Al Ti C Ti Al Ti C Ti", "substrate_atoms": 60, "positions_from_the_learned_potential_A": [[-0.0, 12.18, 7.79], [-2.03, 6.09, 7.39], [-2.03, 6.08, 10.36], [-0.0, 12.18, 10.51], [-4.06, 4.06, 13.3], [-2.03, 6.09, 13.3], [-2.01, 6.1, 16.33], [-4.06, 4.09, 16.11], [-3.9, 3.98, 18.92], [-1.99, 6.37, 19.57], [-4.06, 8.12, 7.79], [-2.03, 10.15, 7.39], [-2.03, 10.14, 10.36], [-4.06, 8.12, 10.51], [-4.06, 8.12, 13.3], [-2.03, 10.15, 13.3], [-2.02, 10.15, 16.16], [-4.05, 8.1, 16.11], [-4.19, 8.23, 18.91], [-2.02, 10.17, 18.91], [-4.06, 12.18, 7.79], [-2.03, 14.21, 7.39], [-2.03, 14.2, 10.36], [-4.06, 12.18, 10.51], [-4.06, 12.18, 13.3], [-6.09, 6.09, 13.3], [-2.03, 14.21, 16.36], [-4.06, 12.18, 16.08], [-4.17, 12.03, 18.87], [-2.0, 14.01, 19.44], [-4.06, 16.24, 7.79], [-6.09, 10.15, 7.39], [-6.09, 10.14, 10.36], [-4.06, 16.23, 10.51], [0.0, 0.0, 13.3], [-6.09, 10.15, 13.3], [-6.1, 10.14, 16.3], [4.05, 8.12, 16.09], [-3.98, 16.08, 18.86], [-6.27, 10.18, 19.22], [-0.0, 4.06, 7.79], [2.03, 6.09, 7.39], [2.03, 6.08, 10.36], [-0.0, 4.06, 10.51], [0.0, 4.06, 13.3], [2.03, 6.09, 13.3], [2.03, 6.09, 16.34], [0.02, 4.07, 16.08], [-0.08, 4.22, 18.85], [2.02, 6.1, 19.33], [-0.0, 8.12, 7.79], [2.03, 10.15, 7.39], [2.03, 10.14, 10.36], [-0.0, 8.12, 10.51], [0.0, 8.12, 13.3], [-2.03, 2.03, 13.3], [-2.0, 2.06, 16.31], [0.02, 8.13, 16.08], [0.11, 8.29, 18.86], [-1.84, 2.0, 19.25], [1.22, 6.51, 32.93], [1.36, 4.72, 30.71], [-5.29, 13.75, 29.56], [1.26, 6.53, 28.42], [1.39, 4.74, 26.18], [1.25, 6.53, 23.94], [-5.29, 13.75, 22.8], [1.38, 4.71, 21.65], [-0.48, 9.22, 32.93], [-0.34, 7.43, 30.71], [1.14, 8.33, 29.56], [-0.44, 9.24, 28.42], [-0.31, 7.45, 26.18], [-0.44, 9.25, 23.92], [1.12, 8.33, 22.78], [-0.39, 7.39, 21.72], [-2.17, 11.93, 32.93], [-2.03, 10.13, 30.71], [-0.55, 11.04, 29.56], [-2.13, 11.95, 28.42], [-2.0, 10.15, 26.18], [-2.12, 11.93, 23.94], [-0.57, 11.04, 22.78], [-2.04, 10.15, 21.54], [-3.86, 14.63, 32.93], [-3.72, 12.84, 30.71], [-2.25, 13.75, 29.56], [-3.82, 14.65, 28.42], [-3.69, 12.86, 26.18], [-3.83, 14.68, 23.95], [-2.25, 13.77, 22.86], [-3.7, 12.87, 21.74], [-0.14, 3.81, 32.93], [0.0, 2.01, 30.71], [-6.64, 11.04, 29.56], [-0.1, 3.83, 28.42], [0.03, 2.03, 26.18], [-0.09, 3.8, 23.9], [-6.64, 11.03, 22.74], [-0.0, 2.01, 21.57], [-1.83, 6.51, 32.93], [-1.69, 4.72, 30.71], [-0.22, 5.63, 29.56], [-1.79, 6.53, 28.42], [-1.66, 4.74, 26.18], [-1.78, 6.52, 23.96], [-0.21, 5.6, 22.78], [-1.72, 4.71, 21.66], [-3.52, 9.22, 32.93], [-3.38, 7.43, 30.71], [-1.91, 8.33, 29.56], [-3.48, 9.24, 28.42], [-3.35, 7.45, 26.18], [-3.47, 9.26, 23.92], [-1.91, 8.35, 22.78], [-3.36, 7.4, 21.73], [-5.21, 11.93, 32.93], [-5.07, 10.13, 30.71], [-3.6, 11.04, 29.56], [-5.17, 11.95, 28.42], [-5.04, 10.15, 26.18], [-5.18, 11.94, 23.93], [-3.59, 11.04, 22.78], [-5.04, 10.13, 21.64], [2.57, 9.22, 32.93], [2.71, 7.43, 30.71], [-8.0, 8.33, 29.56], [2.61, 9.24, 28.42], [2.74, 7.45, 26.18], [2.61, 9.24, 23.9], [-8.0, 8.34, 22.76], [2.68, 7.41, 21.67], [-3.18, 3.81, 32.93], [1.02, 10.13, 30.71], [-1.57, 2.92, 29.56], [-3.14, 3.83, 28.42], [1.05, 10.15, 26.18], [-3.14, 3.81, 23.93], [-1.57, 2.9, 22.74], [0.97, 10.14, 21.64], [-4.87, 6.51, 32.93], [-0.67, 12.84, 30.71], [-3.26, 5.63, 29.56], [-4.83, 6.53, 28.42], [-4.7, 4.74, 26.18], [-4.83, 6.55, 23.97], [-3.27, 5.61, 22.82], [-0.72, 12.85, 21.74], [-6.57, 9.22, 32.93], [-6.43, 7.43, 30.71], [-4.95, 8.33, 29.56], [-6.53, 9.24, 28.42], [-6.39, 7.45, 26.18], [-6.53, 9.24, 23.9], [-4.95, 8.34, 22.8], [-6.41, 7.41, 21.68]], "relaxed_positions_A": [[-0.0, 12.18, 7.79], [-2.03, 6.09, 7.39], [-2.03, 6.08, 10.36], [-0.0, 12.18, 10.51], [-4.06, 4.06, 13.3], [-2.03, 6.09, 13.3], [-2.03, 6.09, 16.42], [-4.07, 4.07, 16.09], [-3.88, 3.98, 18.91], [-1.99, 6.34, 19.6], [-4.06, 8.12, 7.79], [-2.03, 10.15, 7.39], [-2.03, 10.14, 10.36], [-4.06, 8.12, 10.51], [-4.06, 8.12, 13.3], [-2.03, 10.15, 13.3], [-2.04, 10.15, 16.26], [-4.06, 8.11, 16.1], [-4.2, 8.2, 18.9], [-2.04, 10.18, 19.01], [-4.06, 12.18, 7.79], [-2.03, 14.21, 7.39], [-2.03, 14.2, 10.36], [-4.06, 12.18, 10.51], [-4.06, 12.18, 13.3], [-6.09, 6.09, 13.3], [-2.02, 14.21, 16.46], [-4.08, 12.19, 16.09], [-4.2, 12.02, 18.89], [-2.02, 13.98, 19.54], [-4.06, 16.24, 7.79], [-6.09, 10.15, 7.39], [-6.09, 10.14, 10.36], [-4.06, 16.23, 10.51], [0.0, 0.0, 13.3], [-6.09, 10.15, 13.3], [-6.14, 10.12, 16.39], [4.04, 8.09, 16.09], [-3.98, 16.08, 18.88], [-6.28, 10.15, 19.35], [-0.0, 4.06, 7.79], [2.03, 6.09, 7.39], [2.03, 6.08, 10.36], [-0.0, 4.06, 10.51], [0.0, 4.06, 13.3], [2.03, 6.09, 13.3], [2.01, 6.09, 16.43], [0.01, 4.08, 16.07], [-0.09, 4.15, 18.86], [1.96, 6.11, 19.45], [-0.0, 8.12, 7.79], [2.03, 10.15, 7.39], [2.03, 10.14, 10.36], [-0.0, 8.12, 10.51], [0.0, 8.12, 13.3], [-2.03, 2.03, 13.3], [-1.99, 2.05, 16.38], [0.01, 8.12, 16.08], [0.07, 8.31, 18.86], [-1.84, 1.97, 19.35], [1.25, 6.53, 33.01], [1.4, 4.74, 30.79], [-5.25, 13.76, 29.64], [1.3, 6.55, 28.5], [1.43, 4.76, 26.25], [1.26, 6.53, 24.0], [-5.28, 13.76, 22.85], [1.39, 4.7, 21.72], [-0.44, 9.24, 33.01], [-0.3, 7.44, 30.79], [1.18, 8.35, 29.64], [-0.4, 9.26, 28.5], [-0.27, 7.46, 26.25], [-0.44, 9.25, 23.99], [1.13, 8.34, 22.84], [-0.36, 7.4, 21.77], [-2.13, 11.94, 33.01], [-1.99, 10.15, 30.79], [-0.51, 11.06, 29.64], [-2.09, 11.96, 28.5], [-1.96, 10.17, 26.25], [-2.12, 11.93, 24.01], [-0.57, 11.04, 22.84], [-2.03, 10.14, 21.6], [-3.82, 14.65, 33.01], [-3.68, 12.86, 30.79], [-2.21, 13.76, 29.64], [-3.78, 14.67, 28.5], [-3.65, 12.88, 26.25], [-3.82, 14.69, 24.01], [-2.24, 13.77, 22.92], [-3.69, 12.89, 21.79], [-0.1, 3.82, 33.01], [0.04, 2.03, 30.79], [-6.6, 11.06, 29.64], [-0.06, 3.84, 28.5], [0.07, 2.05, 26.25], [-0.09, 3.81, 23.98], [-6.63, 11.03, 22.81], [-0.0, 2.04, 21.65], [-1.79, 6.53, 33.01], [-1.65, 4.74, 30.79], [-0.18, 5.64, 29.64], [-1.75, 6.55, 28.5], [-1.62, 4.76, 26.25], [-1.77, 6.52, 24.01], [-0.2, 5.6, 22.83], [-1.7, 4.7, 21.74], [-3.48, 9.24, 33.01], [-3.34, 7.44, 30.79], [-1.87, 8.35, 29.64], [-3.44, 9.26, 28.5], [-3.31, 7.46, 26.25], [-3.46, 9.26, 23.99], [-1.9, 8.35, 22.83], [-3.36, 7.41, 21.79], [-5.17, 11.94, 33.01], [-5.03, 10.15, 30.79], [-3.56, 11.06, 29.64], [-5.13, 11.96, 28.5], [-5.0, 10.17, 26.25], [-5.17, 11.95, 23.99], [-3.58, 11.06, 22.83], [-5.03, 10.15, 21.71], [2.61, 9.24, 33.01], [2.75, 7.44, 30.79], [-7.96, 8.35, 29.64], [2.65, 9.26, 28.5], [2.78, 7.46, 26.25], [2.61, 9.25, 23.98], [-7.99, 8.36, 22.84], [2.7, 7.43, 21.74], [-3.14, 3.82, 33.01], [1.06, 10.15, 30.79], [-1.53, 2.94, 29.64], [-3.1, 3.84, 28.5], [1.09, 10.17, 26.25], [-3.14, 3.81, 24.01], [-1.57, 2.91, 22.82], [0.98, 10.15, 21.71], [-4.84, 6.53, 33.01], [-0.63, 12.86, 30.79], [-3.22, 5.64, 29.64], [-4.79, 6.55, 28.5], [-4.66, 4.76, 26.25], [-4.82, 6.56, 24.03], [-3.26, 5.62, 22.88], [-0.69, 12.85, 21.8], [-6.53, 9.24, 33.01], [-6.39, 7.44, 30.79], [-4.91, 8.35, 29.64], [-6.49, 9.26, 28.5], [-6.36, 7.46, 26.25], [-6.52, 9.26, 23.98], [-4.94, 8.35, 22.87], [-6.41, 7.42, 21.76]], "largest_force_eV_per_A": 0.026}, "run_times": ["structure search with the learned potential PET-MAD and D3 (156 atoms): 217 s on 16 vCPUs (AMD EPYC).", "r²SCAN+rVV10 relaxation of a slab in our DFT code, 5 runs (60 to 156 atoms): 91 to 469 s each on 16 vCPUs (Intel Xeon).", "r²SCAN+rVV10 single point of a slab in our DFT code, 5 runs (60 to 156 atoms): 119 to 1,005 s each on 16 vCPUs (Intel Xeon)."]}